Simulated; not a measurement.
{"fragment": "Ru(CH3NC(CH3)NCH2)", "formula": "RuC4H8N2", "face": "RuAl(100)", "about": "Part of a network of reactions for the thermal atomic layer deposition of RuAl on itself. The slab was cut from the crystal at rev-vdW-DF2's lattice (a = 2.993 Å), and is 8.8 Å thick, with its lowest 57% of atoms held and Al outermost. In rev-vdW-DF2 it had the lowest surface energy of 8 endings of 5 low-index faces that aren't polar, each in its smallest cell, at chemical potentials midway between those of the film's equilibria with its two neighbouring solids. In rev-vdW-DF2's tests of this slab with Cl, CO and an adatom, a finer k-mesh than the energies' moved an energy of adsorption by up to 0.02 eV (0.9%), a wider cell (where the site was the same) by 0.02 eV (0.9%), and more held layers by 0.02 eV (1.2%), where the percentages are of those energies' mean size.", "method": "Plane-wave PAW DFT. rev-vdW-DF2 made the structures and vibrations, from starts that learned potentials proposed, and r²SCAN+rVV10, optB88-vdW and RPBE are single points on those structures. optB88-vdW is close kin to rev-vdW-DF2, so their agreement shows little, and RPBE has no dispersion, so it binds large fragments too weakly. A star marks what is adsorbed. Each fragment is alone in its cell on a clean face, where a film that grows is crowded and rough. Energies are electronic, with no zero-point energy unless they say so. The slab is Al48Ru36, with its lowest 48 atoms held, in a cell of 1.07 nm² by 27.5 Å, with a dipole correction. Its k-mesh is 2×2 shifted for structures and 3×3 for energies, which are extrapolated from a Gaussian smearing of 0.2 eV. Each energy had a search for lower electronic states. rev-vdW-DF2's also tested for a magnet, and the other methods have spin only where it found one. Free molecules and solids were relaxed in rev-vdW-DF2 too, in cells and meshes of their own, and each method has one cutoff for them and the slab. Atoms count as bonded within 1.22 times the sum of their covalent radii plus 0.1 Å, and hollows of different stacking aren't told apart. Wavenumbers are with the slab held still, so by the reduced mass the stretch of a bond to one of its atoms is too low, by up to about half where that atom is much the lighter.", "search": "The learned potential PET-MAD relaxed 112 starts, which were made by docking it at random sites. It then tried 96 changes to the lowest. Another learned potential relaxed 144 more starts. DFT relaxed 2 of the proposed structures.", "known_errors": ["Against 9 binding energies of H, O and small molecules on Ru, Rh and Ir, derived from measurements, the mean absolute error was 0.33 eV (29% of the mean size) in rev-vdW-DF2, 0.49 (43%) in r²SCAN+rVV10, 0.33 (29%) in optB88-vdW and 0.29 (25%) in RPBE. In rev-vdW-DF2, all of them were too strong. RPBE's error is mostly that of NH₃ and two alkanes, which it binds too weakly or not at all. In rev-vdW-DF2, 7 differences between them of over 0.2 eV (0.61 on average) were 25% off, and 100% had the right sign. So rev-vdW-DF2 missed our pass mark (0.2 eV and 25%, with differences under 50% off and 85% right in sign). Trends between faces are barely tested. No measured case had a halogen, a precursor or a large ligand, or was on Mo or a compound.", "In all 26 whole reactions that were checked against tabulated enthalpies (of metal halides, carbonyls and RuO₄), all four methods put the way from the gaseous precursor to the film too far uphill, by a mean 1.6 to 1.9 eV a molecule (47% to 57% of the mean size). Their spread doesn't show this error, and how it's shared among the steps is unknown.", "A random 75 early fragments were searched again, about three times as hard and from another seed. In rev-vdW-DF2 that found a state over 0.1 eV lower (3% of a mean formation energy) in 6 of them, by at most 0.8 eV. The larger ones among them had had about 50 to 65 starts on PET-MAD, where later ones have 112."], "first_starts_that_became_something_else_on_PET-MAD": {"RuH(CH3NC(CH3)NCH)*": 4, "Ru* + CH3NC(CH3)NCH2*": 1}, "formation_energy_eV": {"reaction": "Ru(solid) + 4 CH4(g) + 2 NH3(g) → Ru(CH3NC(CH3)NCH2)* + 7 H2(g)", "rev-vdW-DF2": 4.17, "r²SCAN+rVV10": 4.98, "optB88-vdW": 3.86, "RPBE": 5.61, "range": "1.75 eV, 38% of their mean size (1.12 eV without RPBE)", "signs": "agree"}, "in_rev-vdW-DF2": {"bonded": "Ru to 4 Al and 1 Ru; N to 1 Al (×2)", "bonds_to_the_slab_Å": {"Ru1–Al(s)": [2.44, 2.44, 2.55, 2.63], "Ru1–Ru(s)": [2.83], "N5–Al(s)": [1.96], "N11–Al(s)": [1.97]}, "own_bonds_Å": {"Ru1–C2": 2.07, "C2–N5": 1.46, "N5–C6": 1.34, "C6–C7": 1.51, "C6–N11": 1.35, "N11–C12": 1.46}, "bader_charge_e": -2.62, "bader_charges_e": {"Ru1": -1.41, "C2": 0.13, "N5": -1.35, "C6": 1.0, "C7": 0.01, "N11": -1.34, "C12": 0.33}, "work_function_eV": {"clean": 3.36, "with_it": 3.06}, "d_band_centre_of_the_bonded_atoms_when_clean_eV": -1.24, "largest_move_of_a_slab_atom_Å": 0.22, "poses_and_their_eV_above_it_on_the_structures_mesh": [["Ru to 4 Al and 1 Ru; N to 1 Al (×2)", 0.0], ["Ru to 4 Al and 1 Ru; C to 1 Al; N to 1 Al", 0.47]], "structure_Å": "Ru1 0.00 0.00 1.47; C2 -0.46 -1.59 2.71; H3 -1.49 -1.99 2.75; H4 -0.16 -1.21 3.71; N5 0.48 -2.53 2.12; C6 1.47 -3.12 2.80; C7 1.44 -3.12 4.31; H8 1.78 -4.08 4.71; H9 0.42 -2.94 4.67; H10 2.09 -2.34 4.73; N11 2.49 -3.72 2.16; C12 3.52 -4.36 2.98; H13 3.18 -5.31 3.43; H14 4.39 -4.59 2.34; H15 3.89 -3.70 3.78; Ru(s) -0.11 -0.19 -1.35; Al(s) -0.67 1.94 0.14; Al(s) 2.00 0.13 0.07; Al(s) -2.08 -0.57 0.12; Al(s) 0.30 -2.26 0.18; Al(s) 2.71 -3.89 0.21"}, "run_times": ["a search for a fragment's poses with the learned potential PET-MAD (99 atoms): 1,375 s on 16 vCPUs (Intel Xeon).", "relaxations with a learned potential, and not DFT (99 atoms): 31 s on one shared H100.", "rev-vdW-DF2 relaxation of a slab, 3 runs (84 to 99 atoms): 28 to 373 s each on 16 vCPUs (AMD EPYC, Intel Xeon).", "rev-vdW-DF2 single point on a slab, with a search for lower electronic states, 3 runs (84 to 99 atoms): 16 to 237 s each on 16 vCPUs (AMD EPYC).", "r²SCAN+rVV10 single point on a slab, with a search for lower electronic states, 2 runs (84 to 99 atoms): 105 to 174 s each on 16 vCPUs (AMD EPYC).", "optB88-vdW single point on a slab, with a search for lower electronic states, 2 runs (84 to 99 atoms): 30 to 51 s each on 16 vCPUs (AMD EPYC).", "RPBE single point on a slab, with a search for lower electronic states, 2 runs (84 to 99 atoms): 25 to 54 s each on 16 vCPUs (AMD EPYC).", "rev-vdW-DF2 force constants of an adsorbate by finite differences in the DFT code, 3 runs (99 atoms): 321 to 480 s each on 16 vCPUs (AMD EPYC, Intel Xeon)."]}